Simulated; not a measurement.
{"film": "amorphous InGaZnO₄ (cooled at 3 K/ps)", "defect": "one added H", "method": "Plane-wave PAW DFT in VASP 6.6.1, with the potentials In_d, Ga_d_GW, Zn, O and H, at 450 eV, in a periodic amorphous cell of about 72 metal atoms, made self-consistent at the one k-point (¼, ¼, ¼). Each run begins with a rough one in PBEsol, which in a charged cell gives a BRMIX warning, as it starts from neutral atoms. Every run is a single point at a structure that r²SCAN relaxed in our DFT code, in a cell that a learned potential had quenched. A defect's structure is a minimum from a search about one site. It needn't be the lowest there, nor its charge the stable one. The cell has one defect for about 100 O, and a uniform background cancels any charge. Its O are matched to the perfect film's by the least movement, which also names any vacant site, and a distance from the defect is from the nearest of that site and its H. r²SCAN and LAK are meta-GGAs, and HSE06 is a screened hybrid. A quadrupole coupling, as NMR sees it, is C_Q = eQV_zz/h, where V_zz is the largest principal value in size of the electric field gradient at the nucleus, with the atoms at rest and no spin. η is that tensor's asymmetry, from 0 to 1, and near 1 the sign of C_Q means little. Q is 2.85783 for ²H, −25.58 for ¹⁷O, 772 for ¹¹⁵In, 107 for ⁷¹Ga and 122 for ⁶⁷Zn, in mb (Pyykkö, Mol. Phys. 116, 1328, 2018), the last good to 8%. The cores are frozen, so their polarisation is left out. The atoms described are any H, any hydroxyl's O, the nearest metal to any H on metal and, where electrons are trapped, the nearby metal or pair of metals whose spheres gain most s electrons in r²SCAN. Beside an H, those must also match the metals that hold the electrons in our DFT code. If that leaves no O or no metal, the most changed one is added, which is that within 4 Å whose 1s level the defect moves most, up or down. In, Ga and Zn count as bonded to O within 2.65, 2.35 and 2.5 Å, and to H within 2.45, 2.2 and 2.25, and H to O within 1.3.", "film's_making": "The film is modelled by 8 cubic, periodic and stoichiometric cells of 168 atoms, with no surface and no hydrogen of their own. A learned potential cooled each from a melt, at 3 K/ps from 1,900 to 700 K, at no pressure. r²SCAN relaxed the cells to zero pressure, though a cube keeps a shear stress of about 1 GPa, and aged them: it put a vacancy (neutral, and +2) or a proton at each O, or a hydride beside each metal atom, relaxed, undid that and relaxed again, and kept any form that was over 0.04 eV lower with no O–O or metal–metal bond. A wider search can still find lower ones. A sputtered or ALD film isn't made so, and its structure may differ.", "known_errors": "Against PySCF's r²SCAN with all electrons in 11 small molecules, the gradients at In, Ga and Zn were on average 10 to 12% too small with the usual potentials, and 2 to 4% with semicore ones, which free the next s and p shells. With either they were about 4% too small at O, and 3% too large at H. In four cells of amorphous InGaZnO₄, semicore potentials raised In's by 10%, Ga's by 9% and Zn's by 4%. No value here is corrected for that. In five defects' cells with the usual potentials, a cutoff of 600 eV or four k-points moved an element's in r²SCAN by under 1% on average. No larger cell was tried, and no second code has repeated a film.", "lab_check": "Against seven measured couplings of Zn, Ga and O in crystalline oxides and hydroxides, r²SCAN's median miss was 20%, which misses our bar of 15%, LAK's 20% and HSE06's 18%. r²SCAN's were 20 to 26% too small at three Ga, 43% at the one Zn, and up to 17% too large at three O. With semicore potentials, which we tried afterwards, its median miss was 18%. We found none at In or H, or in a film.", "series": "Quadrupole couplings: added H atoms in amorphous InGaZnO₄ (cooled at 3 K/ps)", "cell": {"name": "cell 6, site 91", "atoms_with_no_defect": "In24 Ga24 Zn24 O96", "side_Å": 12.9, "film's_density_g/cm³": 5.88}, "charge": "−1", "hydrogen_is": "a hydroxyl", "atoms_within_4_Å_of_the_defect_or_described_below,_by_their_numbers_in_this_cell,_xyz_in_Å": "H 168: 0.00 0.00 0.00; O 105: 0.59 0.12 0.75; O 78: -1.53 -0.71 -1.22; Zn 52: -0.59 0.65 2.29; In 19: 2.32 0.93 -0.09; Zn 69: -0.99 -2.28 -0.34; In 21: -2.51 0.46 0.49; Zn 55: -0.38 0.24 -2.56; O 83: 1.12 1.29 -2.01; O 131: 0.30 -3.21 0.73; O 113: 1.69 2.99 0.27; O 103: -0.94 2.63 2.07; O 91: 3.26 -0.51 -1.20; O 111: 3.05 -1.56 1.47; O 115: 0.68 0.69 3.72; O 125: -3.32 1.56 -1.21; O 107: 0.06 -1.38 -3.66; Ga 47: 0.63 3.49 1.68", "about_this_form": ["In r²SCAN this form's highest filled level lies over the conduction edge or within 0.3 eV of it, so in a larger cell the band may take its electrons.", "Its H is bonded as at charge +1, and metals nearby trap the two further electrons. Except in Ga-rich films with no In, such forms nearly always lie over their site's form at +1 in HSE06, even with the Fermi level at the conduction edge.", "The film doesn't go back once this defect is undone, so its changes include a lasting rearrangement."], "nuclei": [{"nucleus": "²H of atom 168", "is": "a hydroxyl's H", "neighbours_(and_how_many_O_each_metal_has)": "nearest O at 0.967 and 2.08 Å; its O has Zn at 2.00 Å (3 O), In at 2.08 Å (6 O)", "C_Q_MHz": {"r²SCAN": 0.288, "LAK": 0.288, "HSE06": 0.29}, "η": {"r²SCAN": 0.08, "LAK": 0.08, "HSE06": 0.08}}, {"nucleus": "¹⁷O of atom 105", "is": "a hydroxyl's O", "neighbours_(and_how_many_O_each_metal_has)": "Zn at 2.00 Å (3 O), In at 2.08 Å (6 O); H at 0.967 Å", "from_the_defect_Å": 0.97, "in_the_perfect_film": "Zn at 1.88 Å (3 O), In at 2.11 Å (5 O), In at 2.17 Å (5 O), Zn at 2.43 Å (5 O)", "moved_from_there_Å": 0.55, "in_the_perfect_film_in_r²SCAN": {"C_Q_MHz": 4.19, "η": 0.31}, "C_Q_MHz": {"r²SCAN": 6.54, "LAK": -6.66, "HSE06": 6.67}, "η": {"r²SCAN": 0.95, "LAK": 0.9, "HSE06": 0.93}}, {"nucleus": "¹¹⁵In of atom 21", "is": "a metal with a share of the trapped electrons", "neighbours": "O at 2.18, 2.29, 2.35 and 2.51 Å; nearest metal Zn at 2.63 Å", "from_the_defect_Å": 2.6, "in_the_perfect_film": "O at 2.09, 2.16, 2.17, 2.17 and 2.20 Å; nearest metal Zn at 2.91 Å", "moved_from_there_Å": 1.61, "s_electrons_gained_in_r²SCAN": 0.26, "in_the_perfect_film_in_r²SCAN": {"C_Q_MHz": 296, "η": 0.32}, "C_Q_MHz": {"r²SCAN": -353, "LAK": -365, "HSE06": -378}, "η": {"r²SCAN": 0.54, "LAK": 0.5, "HSE06": 0.53}}], "other_atoms_within_4_Å": {"columns": "the atom (and its neighbours), its distance from the defect in Å, C_Q in MHz in the perfect film in r²SCAN, the same here in r²SCAN, LAK and HSE06, and η here in r²SCAN", "rows": ["O 78 (InZn3) 2.09 1.62 2.30 2.23 2.38 0.34", "Zn 52 (3 O) 2.45 53.6 20.5 20.6 20.9 0.87", "In 19 (6 O, was 5 O) 2.50 200 -188 -186 -197 0.83", "Zn 69 (4 O, was 5 O) 2.51 -33.0 -30.1 -30.4 -31.8 0.44", "Zn 55 (4 O) 2.60 21.8 -16.5 -16.7 -17.3 0.29", "O 83 (InGaZn) 2.64 -2.97 5.05 4.67 5.25 0.23", "O 131 (InZn3) 3.30 3.49 4.22 3.97 4.38 0.39", "O 113 (InGa2) 3.45 5.87 4.99 4.68 5.19 0.88", "O 103 (Ga2Zn, was InGa2) 3.48 5.62 5.28 4.86 5.48 0.70", "O 91 (InGaZn) 3.51 5.92 5.45 5.02 5.69 0.10", "O 111 (In2Ga, was In3Ga) 3.73 1.33 3.94 3.68 4.09 0.19", "O 115 (InGaZn) 3.85 5.33 5.40 4.99 5.62 0.21", "O 125 (In2Zn2, was In2Zn) 3.86 5.46 -3.23 -3.06 -3.46 0.76", "O 107 (Ga2Zn) 3.91 5.17 4.88 4.48 5.09 0.94", "Ga 47 (4 O) 3.92 -8.2 13.4 13.2 13.7 0.28"]}, "run_times": ["r²SCAN ground state, with core levels and field gradients, in VASP, 2 runs (168 to 169 atoms): 704 to 799 s each on 16 vCPUs (AMD EPYC, Intel Xeon).", "LAK ground state, with core levels and field gradients, in VASP (169 atoms): 886 s on 16 vCPUs (Intel Xeon).", "HSE06 ground state, with core levels and field gradients, in VASP (169 atoms): 3,118 s on 16 vCPUs (Intel Xeon)."]}